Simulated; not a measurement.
{"formula": "La2Pt6Al", "space_group": "P-3m1", "property": "orbital make-up of the electronic states", "method": {"name": "r²SCAN, with Löwdin's projections of the states", "program": "our DFT code", "known_error": "In our tests on 61 crystals, our DFT code and VASP agreed within 0.05 eV on a centre and 1 point on a share nine times in ten, but another choice of orbitals often changes a share by 10 to 60% of itself, and typically moves a centre by 0.1 eV, or by 0.3 for an early metal's d and 0.7 for a metal's p."}, "notes": ["Our DFT code projects the states on free atoms' orbitals, made orthogonal by Löwdin's method, and our own script averages over energy, so counts and shares are approximate.", "A shell's centre is the mean energy of the middle 80% of its filled states, over all its element's atoms, and its marks are the means around their 10% and 90% points. Its count includes its share of the bonds, so a formally empty shell has one too.", "Energies are from the Fermi level, and states are counted down to −12 eV, or −17 for La 5d and Al 3p. A shell may have gaps between its marks, so its centre is a mean and needn't be a level. Weight in a distant band can pull a mark far out, and the centre too.", "Densities of states are of both spins, and are converged to about 5%, except beside narrow peaks and in dips. Those at the Fermi level are averaged over about 0.1 eV, so beside a steep edge they take in its tail.", "The rest of the states lies in shells that aren't named, such as most elements' outer s, or in no orbital, as between the atoms. Most metals' empty p shells aren't projected on, so their neighbours' counts and shares take in part of that weight.", "The d shell of La is wide enough to take in part of the neighbours' states, so its weight in the filled states and at the Fermi level can be too high.", "The f shell of La is empty in the free atom, so its count is mixed in from other states, and its weight in the filled states and at the Fermi level depends much on the projection.", "These states are calculated without spin–orbit coupling, which would split Pt 5d."], "values": {"filled_shells": {"La 5d": {"electrons_per_atom": 2.1, "centre_eV": -3.42, "lower_mark_eV": -6.0, "upper_mark_eV": -1.1}, "La 4f": {"electrons_per_atom": 0.2, "centre_eV": -2.52, "lower_mark_eV": -4.8, "upper_mark_eV": -0.8}, "Pt 5d": {"electrons_per_atom": 9.0, "centre_eV": -3.24, "lower_mark_eV": -5.1, "upper_mark_eV": -1.4}, "Al 3p": {"electrons_per_atom": 2.1, "centre_eV": -4.08, "lower_mark_eV": -8.0, "upper_mark_eV": -1.0}}, "states_at_the_fermi_level_per_eV_per_atom": 0.27, "mean_states_per_eV_per_atom_in_ranges_from_the_fermi_level": {"−1.5 to 0 eV": 0.58, "−0.3 to 0 eV": 0.26, "0 to 0.3 eV": 0.33, "0 to 1.5 eV": 0.4}, "shares_at_the_fermi_level_percent": {"Pt 5d": 38, "La 5d": 18, "Al 3p": 9, "La 4f": 2, "the rest": 32}, "states_at_the_fermi_level_per_eV_per_atom_of_its_element": {"La 5d": 0.23, "La 4f": 0.027, "Pt 5d": 0.16, "Al 3p": 0.22}}, "structure": {"cell": {"a": 5.727, "c": 6.023}, "sites": [["La", "2d", "1/3", "2/3", 0.166], ["Pt", "6i", 0.1709, 0.8291, 0.6916], ["Al", "1a", 0, 0, 0]], "relaxed_in": "r²SCAN", "starting_structure": "a calculated one from the Alexandria database"}, "ground_state": {"method": "r²SCAN", "program": "our DFT code", "energy_above_hull_meV_per_atom": 15, "magnetic_order": "none"}, "notes_on_the_results": {"notes": ["Within 1.5 eV of the Fermi level the density of states, per eV and atom and averaged over about 0.1 eV, is highest (1.02) at −1.35 eV. Within 1.5 eV of the Fermi level it is lowest (0.25) at −0.15 eV."]}, "run_times": {"this_property": ["Our DFT code, r²SCAN single point with density of states (9 atoms, 294 k-points, 1,859-point k-mesh for the density of states): 19 s on 16 vCPUs (AMD EPYC)."]}}